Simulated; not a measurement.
{"formula": "Y3Os8B6", "space_group": "Fmmm", "property": "relaxed structure and formation energy", "method": {"name": "r²SCAN", "program": "dft", "known_error": "On alloys and other crystals with few anions or none in our tests, it missed measured formation enthalpies by 0.05 eV per atom and volumes by 1.5% on average. Its competing phases and elements may have used one too. Put on one zero, their energies agreed within 0.13 meV per atom in nine of ten, but about one magnetic run in fifty ended in another state."}, "notes": ["A learned potential took the relaxation's first steps, and DFT finished it. No distortion of lower symmetry was looked for, except any that an order of spins or orbitals brings, so the crystal may be unstable against one.", "The values with spin–orbit coupling rest on a further run, with no atom moved. All the others leave it out.", "The hull is built from a list of measured and predicted phases of these elements, in the same method. Most of those were relaxed by a learned potential and then loosely by DFT, which in a few left the potential's cell as it was.", "In our tests the cohesive energies of 22 transition metals missed by 0.4 eV per atom on average, and a compound carries its elements' errors in proportion.", "The states at the Fermi level are averaged over about 0.1 eV.", "A label such as Y1 counts that element's sites, in the structure's order.", "The formation energy is relative to hcp Y (ferromagnetic in r²SCAN, unlike the real metal; the moments lower it by about 40 meV per atom), hcp Os and α-rhombohedral B.", "Our list of phases has no other structure of this formula, so none was compared."], "structure": {"cell": {"a": 5.497, "b": 9.509, "c": 17.643}, "sites": [["Y", "4a", 0, 0, 0], ["Y", "8i", 0, 0, 0.179], ["Os", "8f", 0.25, 0.25, 0.25], ["Os", "8i", 0, 0, 0.4202], ["Os", "16j", 0.25, 0.25, 0.09], ["B", "8h", 0, 0.318, 0], ["B", "16m", 0, 0.1509, 0.3252]], "relaxed_in": "r²SCAN", "before_relaxation": {"source": "a calculated one from the Materials Project", "space_group": "Fmmm", "cell": {"a": 5.525, "b": 9.579, "c": 17.683}, "sites": [["Y", "4a", 0, 0, 0], ["Y", "8i", 0, 0, 0.1797], ["Os", "8f", 0.25, 0.25, 0.25], ["Os", "8i", 0, 0, 0.4203], ["Os", "16j", 0.25, 0.25, 0.0903], ["B", "8h", 0, 0.318, 0], ["B", "16m", 0, 0.1487, 0.3248]]}}, "values": {"formation_energy_eV_per_atom": -0.417, "energy_above_hull_meV_per_atom": 60, "cohesive_energy_eV_per_atom": 7.15, "band_gap_eV": 0.0, "states_at_fermi_level_per_eV_per_atom": 0.63, "unenhanced_sommerfeld_coefficient_mJ_per_K2_per_mol_of_atoms": 1.48, "density_g_per_cm3": 13.35, "volume_Å3_per_atom": 13.56, "magnetic_order": "none", "formation_energy_with_spin_orbit_eV_per_atom": -0.415, "band_gap_with_spin_orbit_eV": 0.0, "states_at_fermi_level_with_spin_orbit_per_eV_per_atom": 0.57, "dimensions_of_bonding": 3, "is_polar": false, "nearest_neighbours_Å": {"Os–B": 2.13, "Y–B": 2.95}, "neighbours": {"Y1": "6 B (2 at 3.02 and 4 at 3.25 Å), 12 Os (4 at 3.09 and 8 at 3.17 Å) and 2 Y at 3.16 Å", "Y2": "6 B (2 at 2.95 and 4 at 3.10 Å), 10 Os (4 at 3.02, 4 at 3.16 and 2 at 3.26 Å) and 1 Y at 3.16 Å [2 more B at 3.32 Å]", "Os1": "4 B at 2.13 Å, 4 Os (2 at 2.75 and 2 at 2.82 Å) and 4 Y at 3.02 Å [OsB₄ tetrahedron, angles 100 to 127°]", "Os2": "4 B (2 at 2.21 and 2 at 2.23 Å), 5 Os (4 at 2.75 and 1 at 2.82 Å) and 4 Y (2 at 3.09 and 2 at 3.26 Å)", "Os3": "4 B (2 at 2.20 and 2 at 2.24 Å), 6 Os (4 at 2.75, 1 at 2.82 and 1 at 3.17 Å) and 4 Y (2 at 3.16 and 2 at 3.17 Å)", "B1": "6 Os (4 at 2.20 and 2 at 2.23 Å) and 3 Y (1 at 3.02 and 2 at 3.25 Å)", "B2": "5 Os (2 at 2.13, 1 at 2.21 and 2 at 2.24 Å) and 3 Y (1 at 2.95 and 2 at 3.10 Å)"}, "lowest_mixture_of_other_formulas": [{"formula": "YOs2B2", "space_group": "Fddd", "share_of_atoms": 0.882, "formation_energy_eV_per_atom": -0.541, "structure_is_by_analogy": true}, {"formula": "Os", "share_of_atoms": 0.118}], "energy_above_that_mixture_meV_per_atom": 60}, "measured": ["The measured superconducting critical temperature is 5.8 K (quoted by Lei and Hosono, arXiv:1309.5776, 2013)."], "notes_on_the_results": {"notes": ["The relaxed crystal is itself among the listed phases, one from the Materials Project, and the Materials Project or the COD lists a sample in its space group.", "No lower state came from starting with parallel or opposed spins. The first, coarse run had moments, which died in the relaxation."]}, "run_times": {"relaxation_and_ground_state": ["r²SCAN single point, 3 runs (17 atoms): from 16 s (128 k-points, light settings) to 26 s (48 k-points, spin-polarised) on 4 vCPUs (AMD EPYC), summing to 60 s.", "r²SCAN single point, 10 runs: from 9 s (17 atoms, 135 k-points, spin-polarised, light settings) to 24 s (34 atoms, 64 k-points, spin-polarised, light settings) on 16 vCPUs (AMD EPYC), summing to 2.4 min.", "r²SCAN relaxation, 2 runs (17 atoms, 192 k-points, spin-polarised, 6 steps): 33 to 40 s each on 16 vCPUs (AMD EPYC).", "r²SCAN single point with band energies (17 atoms, 192 k-points, bands at 200 k-points): 19 s on 16 vCPUs (AMD EPYC).", "r²SCAN single point with density of states (17 atoms, 81 k-points, 648-point k-mesh for the density of states): 13 s on 16 vCPUs (AMD EPYC).", "r²SCAN+SOC single point with density of states (17 atoms, 81 k-points, 648-point k-mesh for the density of states): 40 s on 16 vCPUs (AMD EPYC).", "Together these used 81 vCPU-minutes."]}}